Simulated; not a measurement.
{"series": "The ions of P(OiPr)X2, in the gas", "what_changes": "the ligand X", "about": "These values are gathered from the members' own records, and the series may have further members that aren't given here. A pair of members is compared in the methods that have both. The methods disagree on it if two put it in opposite orders, each by more than any stated margin, and it's otherwise too close to tell if one is within that margin. Signs are counted likewise. A percentage is null where the mean size is within the margin. Agreement between methods doesn't show that they're right.", "quantities": [{"quantity": "the vertical ionisation energy, in eV", "methods_and_checks": ["Single points in PySCF, in a triple-zeta basis with diffuse functions (quadruple zeta for CCSD(T)), on ωB97X-D3(BJ) structures, with a shared spin–orbit shift and, unless the value is vertical, zero-point energy. A member may never have been made. The check that follows covers only the members that are marked as within it. On 58 measured vertical ionisation energies of main-group molecules (all closed-shell, and mostly halides, hydrides and organics), ωB97M-V is off by a mean of 0.14 eV (1.3%), which passes the limit of 3% that was set beforehand, as do its trends."], "members": [{"member": "PH2(OiPr) (X = H)", "ωB97M-V": 9.74, "PBE0-D3(BJ)": 9.56, "r²SCAN-D4": 9.45, "B2GP-PLYP-D3(BJ)": 9.63, "CCSD(T)": 9.77}, {"member": "PMe2(OiPr) (X = Me)", "ωB97M-V": 8.48, "PBE0-D3(BJ)": 8.29, "r²SCAN-D4": 8.2, "B2GP-PLYP-D3(BJ)": 8.39, "CCSD(T)": 8.55}, {"member": "PCl2(OiPr) (X = Cl)", "ωB97M-V": 10.02, "PBE0-D3(BJ)": 9.83, "r²SCAN-D4": 9.67, "B2GP-PLYP-D3(BJ)": 9.93, "CCSD(T)": 10.06}], "agreement": {"margin": 0.05, "all methods": {"on_each_member's_sign": {"agree": 3, "disagree": 0}, "on_each_pair's_order": {"agree": 3, "disagree": 0}}, "PBE0-D3(BJ) against ωB97M-V": {"on_each_member's_sign": {"agree": 3, "disagree": 0}, "on_each_pair's_order": {"agree": 3, "disagree": 0}, "mean_difference": -0.187, "mean_absolute_difference_as_percent_of_the_mean_size": 2.0, "mean_absolute_difference_in_changes_between_members_as_percent_of_their_mean_size": 0.6}, "r²SCAN-D4 against ωB97M-V": {"on_each_member's_sign": {"agree": 3, "disagree": 0}, "on_each_pair's_order": {"agree": 3, "disagree": 0}, "mean_difference": -0.307, "mean_absolute_difference_as_percent_of_the_mean_size": 3.3, "mean_absolute_difference_in_changes_between_members_as_percent_of_their_mean_size": 4.5}, "B2GP-PLYP-D3(BJ) against ωB97M-V": {"on_each_member's_sign": {"agree": 3, "disagree": 0}, "on_each_pair's_order": {"agree": 3, "disagree": 0}, "mean_difference": -0.0967, "mean_absolute_difference_as_percent_of_the_mean_size": 1.0, "mean_absolute_difference_in_changes_between_members_as_percent_of_their_mean_size": 1.3}, "CCSD(T) against ωB97M-V": {"on_each_member's_sign": {"agree": 3, "disagree": 0}, "on_each_pair's_order": {"agree": 3, "disagree": 0}, "mean_difference": 0.0467, "mean_absolute_difference_as_percent_of_the_mean_size": 0.5, "mean_absolute_difference_in_changes_between_members_as_percent_of_their_mean_size": 2.6}}}, {"quantity": "the adiabatic ionisation energy, in eV", "methods_and_checks": ["Single points in PySCF, in a triple-zeta basis with diffuse functions (quadruple zeta for CCSD(T)), on ωB97X-D3(BJ) structures, with a shared spin–orbit shift and, unless the value is vertical, zero-point energy. A member may never have been made. Each ion has the lowest form that any start reached. Other isomers weren't searched for, and may lie lower. The check that follows covers only the members that are marked as within it. On 34 measured adiabatic ionisation energies of main-group molecules (mostly small hydrides, halides and alkyls, and none of Ga, In, Sn or Zn), ωB97M-V is off by a mean of 0.16 eV (1.6%), which passes the limit of 3% that was set beforehand, as do its trends."], "members": [{"member": "PH2(OiPr) (X = H)", "ωB97M-V": 8.6, "PBE0-D3(BJ)": 8.43, "r²SCAN-D4": 8.32, "B2GP-PLYP-D3(BJ)": 8.46, "CCSD(T)": 8.63}, {"member": "PMe2(OiPr) (X = Me)", "ωB97M-V": 7.57, "PBE0-D3(BJ)": 7.36, "r²SCAN-D4": 7.27, "B2GP-PLYP-D3(BJ)": 7.45, "CCSD(T)": 7.62}, {"member": "PCl2(OiPr) (X = Cl)", "ωB97M-V": 9.12, "PBE0-D3(BJ)": 8.9, "r²SCAN-D4": 8.78, "B2GP-PLYP-D3(BJ)": 8.99, "CCSD(T)": 9.11}], "agreement": {"margin": 0.05, "all methods": {"on_each_member's_sign": {"agree": 3, "disagree": 0}, "on_each_pair's_order": {"agree": 3, "disagree": 0}}, "PBE0-D3(BJ) against ωB97M-V": {"on_each_member's_sign": {"agree": 3, "disagree": 0}, "on_each_pair's_order": {"agree": 3, "disagree": 0}, "mean_difference": -0.2, "mean_absolute_difference_as_percent_of_the_mean_size": 2.4, "mean_absolute_difference_in_changes_between_members_as_percent_of_their_mean_size": 3.2}, "r²SCAN-D4 against ωB97M-V": {"on_each_member's_sign": {"agree": 3, "disagree": 0}, "on_each_pair's_order": {"agree": 3, "disagree": 0}, "mean_difference": -0.307, "mean_absolute_difference_as_percent_of_the_mean_size": 3.6, "mean_absolute_difference_in_changes_between_members_as_percent_of_their_mean_size": 3.9}, "B2GP-PLYP-D3(BJ) against ωB97M-V": {"on_each_member's_sign": {"agree": 3, "disagree": 0}, "on_each_pair's_order": {"agree": 3, "disagree": 0}, "mean_difference": -0.13, "mean_absolute_difference_as_percent_of_the_mean_size": 1.5, "mean_absolute_difference_in_changes_between_members_as_percent_of_their_mean_size": 1.3}, "CCSD(T) against ωB97M-V": {"on_each_member's_sign": {"agree": 3, "disagree": 0}, "on_each_pair's_order": {"agree": 3, "disagree": 0}, "mean_difference": 0.0233, "mean_absolute_difference_as_percent_of_the_mean_size": 0.4, "mean_absolute_difference_in_changes_between_members_as_percent_of_their_mean_size": 3.9}}}, {"quantity": "the peak of the total cross section for ionisation by electrons, in Å²", "methods_and_checks": ["The binary-encounter-Bethe (BEB) model, on PySCF's Hartree–Fock orbitals with its threshold moved to DFT's ionisation energy, or on G₀W₀'s levels from ωB97X-D3(BJ). Both have core potentials beyond Ne. On 13 measured peak cross sections of main-group molecules (etchants, CO2 and halides of Si, Ga, Ge and Sn), BEB on Hartree–Fock's levels is off by a mean of 1.54 Å² (20.6%), and it misses the limits that were set beforehand (20% in values, 50% in their differences, and 85% of those with the right sign). On those 13, BEB on G₀W₀'s levels is off by 22.7%, and misses the limits too. On 7 more (alcohols, oxides of nitrogen and C2H2), which are too few to judge, the two are off by 12.5% and 20.6%, or 16.1% and 19.5% with a rough value for SiMe4."], "members": [{"member": "PH2(OiPr) (X = H)", "BEB on Hartree–Fock's levels": 13.1, "BEB on G₀W₀'s levels": 14.6}, {"member": "PMe2(OiPr) (X = Me)", "BEB on Hartree–Fock's levels": 18.4, "BEB on G₀W₀'s levels": 20.7}, {"member": "PCl2(OiPr) (X = Cl)", "BEB on Hartree–Fock's levels": 17.7, "BEB on G₀W₀'s levels": 20.0}], "agreement": {"BEB on G₀W₀'s levels against BEB on Hartree–Fock's levels": {"on_each_member's_sign": {"agree": 3, "disagree": 0}, "on_each_pair's_order": {"agree": 3, "disagree": 0}, "mean_difference": 2.03, "mean_absolute_difference_as_percent_of_the_mean_size": 12.4, "mean_absolute_difference_in_changes_between_members_as_percent_of_their_mean_size": 15.1}}}, {"quantity": "the mean static electronic polarisability, in Å³", "methods_and_checks": ["ωB97M-V without its VV10 term, in PySCF, with all electrons in x2c-TZVPPall and diffuse functions. The polarisability is the electronic part alone, from the dipole in small static fields. The check that follows covers only the members that are marked as within it. On 16 measured polarisabilities (of hydrides, halides, three metallocenes and OsO4), ωB97M-V is off by a mean of 0.31 Å³ (3.6%), which passes the limit of 6% that was set beforehand, as do its trends."], "members": [{"member": "PH2(OiPr) (X = H)", "ωB97M-V": 10.4}, {"member": "PMe2(OiPr) (X = Me)", "ωB97M-V": 14.4}, {"member": "PCl2(OiPr) (X = Cl)", "ωB97M-V": 14.2}]}]}